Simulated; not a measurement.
{"formula": "CaSn2O5", "space_group": "Cmcm", "property": "elastic stiffness", "method": {"name": "r²SCAN, from the stresses under strains of about 1% with the atoms relaxed, at 0 K", "program": "dft", "known_error": "In our tests of r²SCAN on semiconductors and insulators without moments, the bulk modulus was typically 6% from the measured one (167 crystals), and the shear modulus 4%, mostly too high (57)."}, "notes": ["The constants are the independent ones, in Voigt's notation, with x along a and y in the plane of a and b.", "The first three moduli are a polycrystal's, as Hill's means of Reuss's and Voigt's bounds, and they give the sound speeds and the Debye temperature. The hydrostatic bulk modulus is a single crystal's, in the limit of zero pressure. The minimum conductivity is Cahill's estimate of what vibrations alone would carry in the same solid fully disordered, at high temperature, and isn't the crystal's.", "An elastically stable crystal can still have unstable vibrations.", "The values leave out spin–orbit coupling.", "The remaining notes are on the crystal's structure and ground state.", "The gap of an oxide of Zn, Cd, In or tetravalent Sn in r²SCAN is often half the real one."], "structure": {"cell": {"a": 3.946, "b": 10.77, "c": 10.73}, "sites": [["Ca", "4c", 0, 0.1931, 0.25], ["Sn", "8f", 0, 0.1321, 0.5629], ["O", "4c", 0, 0.8034, 0.25], ["O", "8f", 0, 0.0475, 0.1088], ["O", "8f", 0, 0.3068, 0.0524]], "relaxed_in": "r²SCAN", "starting_structure": "a calculated one from the Alexandria database"}, "values": {"bulk_modulus_GPa": 143, "shear_modulus_GPa": 48.8, "young_modulus_GPa": 131, "poisson_ratio": 0.35, "elastically_stable": true, "elastic_constants_GPa": {"C11": 200, "C12": 129, "C13": 92.8, "C22": 238, "C23": 94.6, "C33": 222, "C44": 88.1, "C55": 33.5, "C66": 29.2}, "density_g_per_cm3": 5.21, "hydrostatic_bulk_modulus_GPa": 142, "bulk_modulus_bounds_GPa": [142, 144], "shear_modulus_bounds_GPa": [44.5, 53.1], "universal_anisotropy_index": 0.98, "bulk_over_shear_modulus": 2.93, "young_moduli_along_x_y_z_GPa": [121, 148, 171], "linear_compressibilities_along_x_y_z_per_TPa": [2.66, 1.7, 2.67], "longitudinal_sound_speed_km_per_s": 6.32, "transverse_sound_speed_km_per_s": 3.06, "mean_sound_speed_km_per_s": 3.44, "debye_temperature_K": 422, "minimum_lattice_thermal_conductivity_W_per_m_K": 1.2}, "ground_state": {"method": "r²SCAN", "program": "dft", "energy_above_hull_meV_per_atom": 98, "magnetic_order": "none"}, "notes_on_the_results": {"notes": ["The remaining notes are on the crystal's structure and ground state.", "Another structure of this formula, one built by analogy in space group P-1, lies 29 meV per atom below the crystal."]}, "run_times": {"this_property": ["r²SCAN relaxation in a fixed cell for the elastic constants, 7 runs (16 atoms, 80 k-points): from 12 s to 21 s (both of those: 5 steps) on 16 vCPUs (AMD EPYC), summing to 1.9 min."]}}